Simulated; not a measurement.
{"formula": "AgBi2SbS6", "space_group": "R3", "property": "surface energy and band edges", "of": {"face": "(1 0 -1 4)", "terminations": ["S, with S at 0.09 Å, S at 0.79 Å, S at 0.92 Å and AgBi at 1.23 Å beneath it as cut", "S, with SbS at 0.31 Å beneath it as cut"]}, "method": {"name": "r²SCAN+rVV10 on a slab", "program": "dft"}, "notes": ["The cut breaks 5.8 Bi–S (2.75 to 2.90 Å) and 2.9 Sb–S (2.56 Å) bonds per nm², for the two new faces together.", "The slab's two sides differ, so its energy and stress are their means, and any pair of numbers is in the order of the terminations.", "The slab is bare and stoichiometric. A learned potential (PET-OMat) chose its cut.", "The values leave out spin–orbit coupling.", "The remaining notes are on the crystal's structure and ground state.", "r²SCAN+rVV10 puts Cu's and Ag's filled d levels too high, so such a compound's gap is typically 0.6 to 1.1 eV too narrow, and can close."], "caution": "Some of these results are doubtful; see the notes after them.", "values": {"mean_surface_energy_J_per_m2": null, "ionisation_energy_eV": null, "electron_affinity_eV": null}, "structure": {"cell": {"a": 6.931, "c": 17.429}, "sites": [["Ag", "3a", 0, 0, 0], ["Bi", "3a", 0, 0, 0.2288], ["Bi", "3a", 0, 0, 0.7499], ["Sb", "3a", 0, 0, 0.4355], ["S", "9b", 0.0057, 0.4038, 0.1815], ["S", "9b", 0.0588, 0.6799, 0.0072]], "relaxed_in": "r²SCAN+rVV10", "starting_structure": "a calculated one from the Alexandria database", "slab": {"atoms": 50, "thickness_A": 17.6, "surface_cell": {"a": 6.93, "b": 9.89, "gamma": 90.0}}}, "ground_state": {"method": "r²SCAN+rVV10", "program": "dft", "energy_above_hull_meV_per_atom": 69, "magnetic_order": "none"}, "notes_on_the_results": {"notes": ["As cut, the slab has an electric field inside, from a polar cut or from charge that passes between its sides, and it wasn't relaxed. Another termination of this face needn't have one. Such a field tilts a slab's levels, and makes its energy depend on its thickness. So its figures are unreliable, and none is given as a value."], "on_the_method": {"known_error": "None applies, since it gives no value."}}, "run_times": {"this_property": ["The learned potential PET-OMat, first guess at the structure, which DFT may not use (10 atoms): 11 s on 4 vCPUs (Intel Xeon).", "The learned potential PET-OMat, screening and relaxations of candidate slabs, 4 runs (at most 128 atoms): from 65 s (1 face) to 7.3 min (14 faces) on 16 vCPUs, summing to 11 min.", "r²SCAN+rVV10 single point, 27 runs: from 12 s (30 atoms, 9 k-points, cell with vacuum) to 6.6 min (50 atoms, 64 k-points, cell with vacuum) on 16 vCPUs, summing to 47 min.", "r²SCAN+rVV10 single point, 4 runs (10 atoms): from 21 s to 38 s (both of those: 150 k-points) on 4 vCPUs (AMD EPYC), summing to 2.2 min.", "r²SCAN+rVV10 relaxation in a fixed cell, 5 runs (cell with vacuum): from 57 s (30 atoms, 16 k-points, 8 steps) to 6.0 min (50 atoms, 16 k-points, 8 steps) on 16 vCPUs (Intel Xeon), summing to 13 min.", "r²SCAN+rVV10 single point with band energies, 2 runs (bands at 20 k-points, cell with vacuum): 74 s (40 atoms, 20 k-points) and 2.6 min (50 atoms, 64 k-points) on 16 vCPUs (Intel Xeon).", "r²SCAN+rVV10 single point with band energies, 2 runs (10 atoms, bands at 1 k-point): 13 s (4×4×4 k-mesh) and 14 s (98 k-points) on 4 vCPUs (AMD EPYC).", "HSE06 single point with band energies (10 atoms, 4×4×4 k-mesh, bands at 2 k-points): 36 s on 16 vCPUs (AMD EPYC).", "HSE06 single point, 3 runs: from 18 s (10 atoms, 4×4×4 k-mesh) to 99 s (30 atoms, 9 k-points, cell with vacuum) on 16 vCPUs, summing to 3.6 min.", "Together these used 21 vCPU-hours.", "These runs were for 8 cuts of its faces together."]}}